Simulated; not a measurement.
{"material": "amorphous SiO₂/largely crystalline HfO₂ with an oxide layer of 75% Pr and 25% P", "family": "dipole layers between amorphous silica and largely crystalline hafnia", "design": {"dopant": "Pr", "codopant": "P", "share": 25}, "added_cations_1e14_per_cm2": {"P": 1.81, "Pr": 5.44}, "method": "Learned potentials made this structure. NEP89 quenched the two films, and PET-MAD relaxed them, and then, with every mass set to 25 u, melted the middle of the stack at 5000 K, held it at 3200 K for 4.5 ps, cooled it to 1400 K in 9 ps and then to 100 K, and relaxed it. r²SCAN in our DFT code at 500 eV (PAW, Γ point, dipole correction) then relaxed it for up to 12 steps, towards 0.12 eV/Å. Atoms tagged 0 stayed where the potentials put them, and those tagged 2 moved as one body. The undoped stacks' and crystalline oxides' values were calculated beforehand in our DFT code, with the same PAW files. A threshold shift is the vacuum step of a blank, which is the same stack with a layer of HfO₂, less this stack's. The learned potential is poor for open 4f shells, so it melted La in place of Pr, and only the DFT relaxation tells the two apart. There Pr is trivalent, with its 4f electrons held in the core, so their levels are left out of the gap. In trials with P alone, no chain of bonds joined the silica to the hafnia in 3 of 16 cells. The shift of such a cell is that of two separate faces with the oxide between them, and not of a bonded gate stack.", "check_against_measurements": "This method missed its check: for six elements, differences between mean shifts were 0.32 V off, where 0.25 was allowed and predicting no change gives 0.44. That supports a large change's direction, and not its size. The other quantities are unchecked. No measured shift was compared for P. No measured shift was compared for Pr.", "limits": "There is no silicon channel, gate metal or fixed charge, and the layer was put at the interface by hand. The potentials have no explicit long-range electrostatics. PET-MAD's energies favour large dipoles more than r²SCAN's do, so it probably exaggerates differences between layers. The slab's free faces can set its gap. The melt's height is fixed by an assumed volume for each oxide, which the added thickness mostly repeats.", "note": "This is one small glass. Its step scatters from glass to glass by 0.6 to 1.2 V, depending on the layer, so only the mean of many is a prediction. A state's shares are as our DFT code divides it among the atoms, and another division would give other shares.", "caution": "Some of these results are doubtful; see the notes after them.", "zero_of_the_shifts": "The blank only adds HfO₂ to HfO₂, which should shift nothing, yet its vacuum step lies 0.26 ± 0.05 V from that of the stack with no layer, for an unknown cause. So the zero of these shifts is unsure by about that much, and those from the blank were mostly more negative than the measured ones.", "threshold_shift_of_all_cells_V": {"mean": -0.484, "standard_error": 0.085, "cells": 127, "mean_from_the_stack_with_no_layer": -0.223}, "r2SCAN": {"vacuum_step_hafnia_less_silica_eV": -1.461, "slab_gap_eV": 3.987, "highest_filled_state_shares": {"O": 0.95, "Si": 0.0, "Hf": 0.01, "Pr": 0.04, "P": 0.0}, "lowest_empty_state_shares": {"O": 0.4, "Si": 0.0, "Hf": 0.6, "Pr": 0.0, "P": 0.0}, "threshold_shift_V": 0.079, "largest_force_left_eV_per_angstrom": 0.226, "dopants": {"P": {"effective_coordination_number": 3.96, "oxygen_bond_angstrom": 1.54, "share_of_its_oxygens_on_Si": 0.25, "share_of_its_oxygens_on_Hf": 0.25}, "Pr": {"effective_coordination_number": 5.24, "oxygen_bond_angstrom": 2.392, "share_of_its_oxygens_on_Si": 0.39, "share_of_its_oxygens_on_Hf": 0.52}}, "Si_O_Si_bridges": 43, "oxygens_on_one_Si": 10, "O_O_bonds": 0}, "structure_from_the_learned_potentials": {"cell_angstrom": [10.5, 10.5, 30.0], "elements": "O O O O O O O O Si O Si O O O Si O Si O O Si O Si O O Si Si Si O O O Si O O O Si O Si O O O Si O O O O O O O O Si Si Si Si O Si O O O O Si O O Si O Si O Si O O O Si Si Hf O O Hf Hf O O O O Hf O O O O O Hf O Hf O O O O Hf O O Hf O Hf O Hf O O O O O O Hf O O O O Hf Hf Hf O Hf O O Hf O O O Hf O Hf O O O Hf Hf O O Hf O Hf O O O Hf O Hf O O O Pr O O Pr O O Pr P Pr O O O Pr O O O Pr P O O", "tags": "0010101011011011001010000001111001010101011010001010001011110011101010112121222212122121111211212112121222112222121121221121221221221121111212111111111111111111111111", "positions_angstrom": [[5.346, 7.885, 5.762], [6.791, 5.822, 6.163], [6.76, 10.307, 10.668], [0.037, 2.566, 6.978], [8.129, 6.044, 12.531], [3.437, 4.273, 8.397], [0.968, 6.096, 14.343], [1.665, 0.792, 6.01], [6.834, 6.779, 13.279], [6.782, 2.265, 10.254], [1.586, 2.216, 6.772], [7.286, 4.852, 10.286], [2.112, 8.171, 11.965], [2.336, 8.826, 7.509], [7.547, 0.918, 9.766], [1.993, 3.242, 10.457], [7.77, 0.373, 6.611], [4.191, 5.452, 6.139], [8.382, 3.461, 12.498], [1.474, 7.513, 7.985], [5.259, 10.261, 14.231], [8.383, 5.905, 6.432], [7.542, 0.557, 8.207], [5.347, 9.317, 7.959], [9.937, 8.491, 6.222], [5.214, 8.133, 9.073], [2.143, 9.734, 6.148], [3.5, 6.066, 11.194], [6.71, 8.23, 12.538], [3.992, 8.364, 10.084], [1.464, 9.462, 12.714], [5.153, 6.782, 8.158], [8.458, 3.424, 8.298], [4.929, 3.844, 11.686], [2.932, 2.97, 9.212], [5.14, 1.335, 12.171], [5.375, 6.476, 6.561], [8.855, 9.026, 11.34], [8.534, 5.994, 8.058], [7.264, 6.857, 14.81], [9.028, 3.075, 6.8], [8.919, 0.808, 12.789], [9.612, 4.874, 10.426], [8.937, 9.77, 6.312], [1.743, 3.663, 15.263], [9.098, 7.178, 5.686], [3.725, 9.862, 5.707], [1.899, 6.135, 7.205], [9.113, 0.911, 10.208], [8.52, 4.809, 9.168], [7.23, 8.825, 11.13], [2.922, 4.879, 6.966], [5.168, 9.394, 6.33], [10.449, 7.977, 7.677], [9.531, 0.019, 11.502], [0.84, 8.941, 5.443], [6.603, 7.927, 9.932], [0.646, 10.383, 11.593], [0.501, 9.07, 13.914], [4.264, 5.192, 12.307], [6.382, 10.398, 5.897], [2.355, 1.893, 8.159], [2.805, 7.449, 10.715], [4.239, 2.158, 9.839], [9.273, 2.334, 13.3], [8.192, 1.866, 6.103], [5.348, 2.45, 10.956], [2.261, 3.598, 6.175], [1.705, 7.229, 9.555], [8.988, 4.465, 5.948], [2.133, 5.118, 14.673], [8.371, 4.771, 11.544], [3.857, 2.491, 24.131], [9.128, 0.938, 20.342], [2.568, 4.244, 24.501], [0.24, 4.446, 19.171], [1.192, 4.243, 23.032], [0.07, 9.493, 22.735], [7.849, 5.986, 22.541], [7.844, 9.488, 22.54], [9.119, 3.979, 20.246], [3.854, 9.491, 24.132], [9.671, 6.332, 19.543], [5.323, 5.992, 22.734], [5.008, 7.741, 24.553], [6.647, 4.233, 20.878], [2.596, 9.491, 22.549], [5.476, 4.339, 18.899], [1.55, 5.961, 18.896], [0.276, 2.443, 16.244], [6.853, 5.854, 18.773], [7.814, 7.74, 24.493], [6.602, 0.74, 20.887], [9.736, 1.158, 17.462], [1.191, 7.744, 23.033], [9.593, 9.169, 19.345], [2.563, 0.741, 24.503], [2.71, 9.381, 20.486], [3.936, 7.85, 20.31], [3.86, 5.991, 24.129], [4.614, 7.722, 16.404], [6.443, 4.242, 23.026], [7.997, 9.294, 15.89], [10.254, 7.744, 24.557], [5.01, 4.242, 24.554], [2.566, 7.744, 24.505], [1.23, 2.475, 18.976], [3.95, 4.438, 20.378], [9.102, 9.491, 24.124], [2.6, 5.995, 22.548], [0.072, 2.493, 22.735], [5.318, 9.493, 22.736], [6.698, 2.464, 18.837], [9.104, 2.492, 24.125], [5.381, 0.87, 18.958], [0.202, 0.557, 19.134], [5.006, 0.742, 24.556], [2.729, 2.544, 20.367], [7.812, 0.744, 24.489], [10.253, 0.742, 24.553], [0.409, 7.705, 18.573], [7.188, 7.76, 20.824], [7.815, 4.244, 24.502], [1.392, 7.75, 20.882], [6.436, 0.743, 23.024], [7.846, 2.5, 22.541], [7.895, 9.6, 20.339], [0.075, 5.994, 22.74], [10.257, 4.24, 24.555], [1.416, 0.743, 20.899], [1.189, 0.743, 23.031], [9.104, 5.99, 24.127], [1.454, 4.202, 20.902], [5.516, 4.1, 16.99], [6.438, 7.743, 23.023], [1.892, 1.198, 16.294], [2.891, 6.152, 20.401], [3.883, 0.541, 20.237], [1.569, 9.552, 18.782], [2.598, 2.489, 22.55], [7.956, 5.894, 20.411], [5.32, 2.493, 22.736], [7.851, 2.478, 20.49], [9.766, 7.437, 17.038], [6.577, 1.892, 14.224], [4.063, 1.934, 14.282], [9.702, 7.494, 14.786], [2.259, 7.666, 17.068], [9.196, 2.283, 14.944], [3.795, 2.902, 16.423], [4.925, 0.651, 17.016], [4.089, 2.588, 18.796], [3.236, 9.958, 15.602], [5.325, 1.195, 13.75], [2.319, 2.205, 12.433], [3.996, 6.045, 18.207], [3.14, 4.704, 13.398], [3.227, 5.665, 15.845], [7.537, 0.825, 16.2], [5.439, 5.999, 13.038], [2.602, 10.423, 13.298], [6.767, 9.816, 18.668], [6.992, 7.682, 17.053], [3.513, 6.789, 16.939], [0.302, 2.65, 13.0], [10.311, 4.021, 17.307]]}, "structure_after_r2SCAN": {"cell_angstrom": [10.5, 10.5, 30.0], "elements": "O O O O O O O O Si O Si O O O Si O Si O O Si O Si O O Si Si Si O O O Si O O O Si O Si O O O Si O O O O O O O O Si Si Si Si O Si O O O O Si O O Si O Si O Si O O O Si Si Hf O O Hf Hf O O O O Hf O O O O O Hf O Hf O O O O Hf O O Hf O Hf O Hf O O O O O O Hf O O O O Hf Hf Hf O Hf O O Hf O O O Hf O Hf O O O Hf Hf O O Hf O Hf O O O Hf O Hf O O O Pr O O Pr O O Pr P Pr O O O Pr O O O Pr P O O", "tags": "0010101011011011001010000001111001010101011010001010001011110011101010112121222212122121111211212112121222112222121121221121221221221121111212111111111111111111111111", "positions_angstrom": [[5.346, 7.885, 5.762], [6.791, 5.822, 6.163], [6.719, 10.316, 10.656], [0.037, 2.566, 6.978], [8.136, 6.115, 12.478], [3.437, 4.273, 8.397], [0.857, 6.253, 14.177], [1.665, 0.792, 6.01], [6.832, 6.797, 13.257], [6.785, 2.286, 10.252], [1.586, 2.216, 6.772], [7.286, 4.872, 10.275], [2.191, 8.258, 11.959], [2.336, 8.826, 7.509], [7.515, 0.926, 9.762], [2.025, 3.235, 10.487], [7.77, 0.373, 6.611], [4.191, 5.452, 6.139], [8.454, 3.499, 12.406], [1.474, 7.513, 7.985], [5.084, 10.326, 14.145], [8.383, 5.905, 6.432], [7.542, 0.557, 8.207], [5.347, 9.317, 7.959], [9.937, 8.491, 6.222], [5.214, 8.133, 9.073], [2.143, 9.734, 6.148], [3.634, 6.184, 11.095], [6.576, 8.235, 12.527], [3.984, 8.476, 10.034], [1.58, 9.596, 12.662], [5.153, 6.782, 8.158], [8.458, 3.424, 8.298], [4.873, 3.87, 11.619], [2.932, 2.97, 9.212], [5.068, 1.36, 12.078], [5.375, 6.476, 6.561], [8.767, 9.022, 11.447], [8.534, 5.994, 8.058], [7.331, 6.94, 14.756], [9.028, 3.075, 6.8], [8.878, 0.843, 12.803], [9.627, 4.918, 10.401], [8.937, 9.77, 6.312], [1.8, 3.901, 15.119], [9.098, 7.178, 5.686], [3.725, 9.862, 5.707], [1.899, 6.135, 7.205], [9.077, 0.885, 10.22], [8.52, 4.809, 9.168], [7.152, 8.839, 11.15], [2.922, 4.879, 6.966], [5.168, 9.394, 6.33], [10.449, 7.977, 7.677], [9.456, 0.014, 11.528], [0.84, 8.941, 5.443], [6.595, 7.922, 9.934], [0.544, 10.305, 11.608], [0.932, 9.221, 14.078], [4.298, 5.26, 12.224], [6.382, 10.398, 5.897], [2.355, 1.893, 8.159], [2.84, 7.535, 10.685], [4.283, 2.184, 9.724], [9.112, 2.364, 13.363], [8.192, 1.866, 6.103], [5.317, 2.475, 10.895], [2.261, 3.598, 6.175], [1.71, 7.262, 9.563], [8.988, 4.465, 5.948], [2.096, 5.375, 14.526], [8.389, 4.837, 11.513], [3.813, 2.774, 23.856], [9.081, 1.219, 20.06], [2.524, 4.527, 24.226], [0.205, 4.699, 18.843], [1.148, 4.525, 22.756], [0.026, 9.776, 22.459], [7.806, 6.269, 22.265], [7.8, 9.77, 22.264], [9.072, 4.236, 19.905], [3.81, 9.774, 23.856], [9.66, 6.592, 19.303], [5.279, 6.274, 22.458], [4.964, 8.024, 24.277], [6.611, 4.502, 20.602], [2.552, 9.774, 22.273], [5.439, 4.623, 18.598], [1.527, 6.214, 18.594], [0.185, 2.67, 15.836], [6.865, 6.101, 18.48], [7.77, 8.022, 24.217], [6.557, 1.008, 20.618], [9.704, 1.418, 17.198], [1.147, 8.026, 22.757], [9.562, 9.444, 19.09], [2.519, 1.024, 24.227], [2.646, 9.669, 20.214], [3.869, 8.143, 20.02], [3.816, 6.274, 23.854], [4.636, 7.993, 16.176], [6.399, 4.525, 22.751], [8.06, 9.492, 15.636], [10.21, 8.026, 24.281], [4.966, 4.524, 24.278], [2.522, 8.027, 24.229], [1.241, 2.751, 18.718], [3.906, 4.735, 20.117], [9.058, 9.774, 23.848], [2.556, 6.278, 22.272], [0.028, 2.776, 22.46], [5.274, 9.776, 22.461], [6.683, 2.687, 18.533], [9.06, 2.775, 23.849], [5.321, 1.13, 18.762], [0.162, 0.855, 18.845], [4.962, 1.025, 24.28], [2.682, 2.838, 20.129], [7.769, 1.026, 24.213], [10.209, 1.025, 24.277], [0.389, 7.976, 18.35], [7.165, 8.033, 20.529], [7.772, 4.527, 24.226], [1.333, 8.031, 20.598], [6.392, 1.026, 22.748], [7.802, 2.783, 22.265], [7.875, 9.878, 20.067], [0.031, 6.277, 22.464], [10.213, 4.523, 24.279], [1.358, 1.022, 20.639], [1.145, 1.025, 22.755], [9.06, 6.273, 23.851], [1.399, 4.494, 20.629], [5.396, 4.345, 16.726], [6.394, 8.025, 22.747], [1.767, 1.399, 16.02], [2.84, 6.426, 20.121], [3.834, 0.81, 20.042], [1.53, 9.849, 18.503], [2.554, 2.772, 22.274], [7.935, 6.154, 20.132], [5.276, 2.776, 22.46], [7.808, 2.758, 20.2], [9.761, 7.656, 16.824], [6.569, 1.842, 14.064], [4.092, 2.128, 14.174], [9.681, 7.819, 14.617], [2.296, 7.991, 16.868], [8.806, 2.521, 14.949], [3.672, 3.005, 16.297], [4.791, 0.867, 16.857], [4.092, 2.847, 18.624], [3.053, 10.085, 15.432], [5.259, 1.237, 13.646], [2.273, 2.479, 12.59], [3.991, 6.336, 17.978], [3.073, 4.896, 13.244], [3.193, 5.997, 15.618], [7.466, 1.019, 16.17], [5.488, 5.933, 13.057], [2.657, 10.709, 13.022], [6.763, 10.091, 18.378], [6.968, 7.932, 16.854], [3.524, 7.081, 16.713], [0.219, 2.558, 13.513], [10.318, 4.233, 16.992]]}, "notes_on_the_results": {"known_limit": "Where our DFT code holds a lanthanide's 4f shell in the core, it uses pslibrary's PAW files with an added f projector. That projector was set by agreement with VASP, so a repeat in VASP isn't wholly independent. "}, "run_times": ["melt and quench of 2 cells with the learned potential PET-MAD, 64 runs (166 atoms): 2,110 to 5,185 s each on 4 vCPUs (AMD EPYC, Intel Xeon).", "r²SCAN relaxation in our DFT code, 127 runs (166 atoms): 153 to 1,042 s each on 16 vCPUs (AMD EPYC, Intel Xeon).", "HSE06 single point in our DFT code, 4 runs (166 atoms): 473 to 722 s each on 16 vCPUs (AMD EPYC)."]}